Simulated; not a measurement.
{"formula": "MgSiP2", "space_group": "I-42d", "property": "vacancy", "of": {"defect": "P vacancy", "charge": 0}, "method": {"name": "r²SCAN supercell, relaxed in a fixed cell", "program": "dft", "known_error": "In 25 pure metals the vacancy's energy was 0.3 eV from the measured one on average and up to 1.1 eV off, and five vacancies other than O's in compounds with a gap were 0.2 to 1.1 eV too low; no alloy or metallic compound was checked, and of magnetic compounds only two oxides, whose O vacancies were 0.3 and 0.9 eV too high."}, "notes": ["It is in a supercell of 64 atoms that repeats every 11.4 Å.", "In the compound the chemical potential of P is at most its element's, and wherever it is lower, the vacancy costs less by as much.", "Only the neutral defect was calculated, though in a crystal with a gap a charged one may cost less.", "The remaining notes are on the crystal's structure and ground state.", "The gap in r²SCAN is typically 20 to 30% too narrow, by our tests."], "structure": {"cell": {"a": 5.721, "c": 10.195}, "sites": [["Mg", "4a", 0, 0, 0], ["Si", "4b", 0, 0, 0.5], ["P", "8d", 0.2927, 0.25, 0.125]], "relaxed_in": "r²SCAN", "starting_structure": "a calculated one from the Open Quantum Materials Database"}, "values": {"formation_energy_with_its_atom_put_in_its_element_eV": 3.29, "the_same_with_no_atom_moved_eV": 3.55, "element_as": "black P (space group Cmce; measured enthalpies start from red P or else from white P, which lies higher)", "change_of_net_moment_muB": 1.0}, "ground_state": {"method": "r²SCAN", "program": "dft", "energy_above_hull_meV_per_atom": 0, "magnetic_order": "none"}, "notes_on_the_results": {"notes": ["Relaxing moves the nearest atoms: 2 Si by 0.10 Å inwards on average; 2 Mg by 0.23 Å inwards on average. The distances that shorten by 0.4 Å or more, to under 3.6 Å, are 2 Mg–Si from 3.83 to 3.42 Å.", "The crystal's gap in r²SCAN is 1.62 eV, and the vacancy leaves 1.0 electrons in it, about 0.7 eV above the valence band. Its empty levels lie down to about 0.3 eV under the conduction band.", "A learned potential (PET-OMat) gave DFT its first guess, and found no other low minimum by pushing the atoms around this vacancy."]}, "run_times": {"this_property": ["The learned potential PET-OMat, relaxations of a supercell with a vacancy (63 atoms, 1 defect position): 52 s on 16 vCPUs (AMD EPYC).", "r²SCAN relaxation in a fixed cell, 3 runs (9 k-points): from 1.7 min (63 atoms, 5 steps) to 4.7 min (63 atoms, spin-polarised, 3 steps) on 16 vCPUs (AMD EPYC), summing to 8.6 min.", "r²SCAN single point, 4 runs (63 atoms, spin-polarised): from 37 s (9 k-points) to 2.5 min (16 k-points) on 16 vCPUs, summing to 7.0 min.", "r²SCAN single point, 2 runs (8 atoms): 4 s (128 k-points) and 5 s (72 k-points) on 4 vCPUs (AMD EPYC).", "Together these used 4.4 vCPU-hours.", "Its runs, timed or not, include those on the perfect crystal, but not any shared ones behind its element's energy."]}}